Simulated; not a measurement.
{"formula": "SrAu2", "space_group": "Imma", "property": "thermal expansion", "method": {"name": "the quasi-harmonic approximation to first order (Grüneisen's relation), by finite displacements in r²SCAN", "program": "The DFT code for the forces and stresses, with our own scripts for the phonons and their sums", "known_error": "In our test of r²SCAN on 24 metals, mostly elements, which left out unsettled results, the mean coefficient near 300 K was typically 10% from the measured one, and nine in ten were within 27%."}, "notes": ["Wavevectors q are in the reciprocal axes of the conventional cell.", "The values leave out spin–orbit coupling."], "caution": "Some of these results are doubtful; see the notes after them.", "structure": {"cell": {"a": 4.761, "b": 7.549, "c": 8.247}, "sites": [["Sr", "4e", 0, 0.25, 0.0365], ["Au", "8h", 0, 0.0418, 0.6638]], "relaxed_in": "r²SCAN", "starting_structure": "a measured one from the Crystallography Open Database"}, "values": {"mean_linear_expansion_at_300_K_1e-6_per_K": null}, "ground_state": {"method": "r²SCAN", "program": "dft", "energy_above_hull_meV_per_atom": 0, "magnetic_order": "none"}, "notes_on_the_results": {"notes": ["The expansion isn't settled, since at the wavevectors that were sampled some modes change so steeply with strain that by 300 K the terms which this first-order theory leaves out are large. The mode most at fault lies at 29 cm⁻¹, with 86% of its kinetic energy on Au, and has a Grüneisen parameter of 14.2. Taken at face value it gives a mean linear coefficient of 25.9 × 10⁻⁶/K. The numbers that follow may be far off, and aren't counted as results. The phonons are frozen waves at 2 special wavevectors, in supercells of up to 12 atoms, with the crystal pulled and pushed by up to 0.8%. The wavevectors were chosen by the learned potentials PET-OMAD and PET-MAD, which give 17.2 and 25.1 × 10⁻⁶/K for the mean coefficient at 300 K, on structures that the potentials relaxed and DFT didn't.", "At 300 K the mean linear coefficient is 25.9 × 10⁻⁶/K: 6.8 along a, 58.5 along b and 12.5 along c. The mean coefficient is 23.9 at 100 K and 25.6 at 200 K. By 400 K its length along an axis has changed by over 1.7%, beyond which this first-order theory isn't trusted. At face value, and if the crystal stays solid, it gives 26.0 at 400 K, 26.1 at 500 K, 26.2 at 700 K, 26.3 at 1000 K, 26.3 at 1300 K and an average of 26.2 from 300 to 1000 K, which isn't counted as a result. The modes and the stiffness are kept as at 0 K, so above 300 K a real crystal's coefficient usually rises further than these do.", "At 300 K the coefficient is the mean Grüneisen parameter, 2.43, times the heat capacity, 1.66 J/(K cm³), over three times the bulk modulus, 51.9 GPa by Reuss's bound, all at the volume that zero-point motion gives at 0 K. The first two multiply to the thermal pressure coefficient, by which the pressure rises at fixed volume: 4.03 MPa/K. The full quasi-harmonic approximation, which lets the crystal soften as it swells, runs away by 300 K. Here the full approximation takes each frequency as a straight line in the strain. In our test on seven cubic crystals, a fifth to a third of its rise over the first-order value came from that simplification.", "The lowest third of the modes, at 42 cm⁻¹ on average and with 97% of their kinetic energy on Au, have a Grüneisen parameter of 3.70, and add 13.2 × 10⁻⁶/K to the mean coefficient. For the middle third (82 cm⁻¹, 53% on Sr) those are 2.01 and 7.1, and for the highest (120 cm⁻¹, 56% on Au) 1.61 and 5.6. Each parameter may be off by 0.4 or more. Modes with a negative Grüneisen parameter cancel under 1% of what the rest adds.", "If the cell were held, the thermal pressure would grow by 3.55 along a, 4.23 along b and 3.73 along c, in MPa/K. The compliances that turn that into strain, at the volume of 0 K, are S₁₁ = 21.3, S₂₂ = 19.4, S₃₃ = 21.8, S₁₂ = −2.91, S₁₃ = −15.1 and S₂₃ = −3.59 per TPa.", "Zero-point motion changes the static crystal's volume by +0.37%, and warming to 300 K by a further +2.02%, which makes 25.30 Å³ per atom. The bulk modulus, 53.8 GPa in the static crystal, changes far more steeply with that than a crystal's usually does. So the 37.7 GPa that it comes to when warm isn't counted as a result, and the coefficients, which are divided by it, are less sure. The heat capacity at 300 K is 24.8 J/(K·mol of atoms) at constant volume, and 26.2 at constant pressure. Of each, 0.2 is the electrons'.", "The calculated modes' frequencies follow, in cm⁻¹ at the volume of 0 K, with each one's Grüneisen parameter under an even pressure in brackets. At the zone-boundary point q = (0, 0, 1), which stands for 50.0% of the zone: 36 (12), 37 (−0.79), 41 (1.83), 47 (1.79), 48 (1.74), 49 (2.29), 55 (6.48), 72 (1.69), 86 (1.73), 87 (2.00), 89 (1.95), 93 (1.63), 103 (1.39), 112 (1.03), 112 (1.36), 119 (1.88), 127 (1.63), 144 (1.68). At q = (1/2, 0, 1/2), which stands for 50.0% of the zone: 29 (14), 39 (0.17), 40 (1.20), 45 (0.98), 45 (7.30), 49 (1.85), 67 (1.23), 72 (1.35), 84 (1.85), 92 (1.56), 94 (1.73), 97 (0.93), 106 (2.14), 109 (1.83), 119 (1.16), 119 (1.91), 127 (1.56), 139 (1.75).", "In DFT the crystal has no imaginary mode at the wavevectors that were calculated for these numbers, near the volume that zero-point motion gives it. The electrons are smeared by 0.25 eV, which can hide an instability that comes from states near the Fermi level. The crystal is stable throughout the zone in the learned potentials PET-OMAD, PET-MAD and PET-OMat, on structures that the potentials relaxed and DFT didn't. In a metal the axes are much less sure than their mean. Left out are defects, melting and other changes of phase, and any anharmonicity beyond the modes' shift with strain.", "A separate calculation of its harmonic spectrum, by frozen waves, found no imaginary mode at its own wavevectors."]}, "run_times": {"this_property": ["The learned potential PET-OMAD, relaxation, and quasi-harmonic phonons in supercells (6-atom unit cell): 2.4 min on 4 vCPUs (AMD EPYC).", "The learned potential PET-MAD, relaxation, and quasi-harmonic phonons in supercells (6-atom unit cell): 2.9 min on 4 vCPUs (AMD EPYC).", "The learned potential PET-OMat, relaxation, and quasi-harmonic phonons in supercells (6-atom unit cell): 2.2 min on 4 vCPUs (AMD EPYC).", "r²SCAN single point, 22 runs (6 atoms, 576 k-points): 20 to 30 s each on 4 vCPUs (AMD EPYC), summing to 9.8 min.", "r²SCAN single point, 48 runs (12 atoms): from 10 s (90 k-points) to 24 s (120 k-points) on 16 vCPUs (AMD EPYC), summing to 14 min.", "Together these used 4.8 vCPU-hours."]}}